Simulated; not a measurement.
{"fragment": "CCHCHCC", "formula": "C5H2", "face": "Al₃Sc(111)", "about": "Part of a network of reactions for the thermal atomic layer deposition of Al3Sc on itself. The slab was cut from the crystal at rev-vdW-DF2's lattice (a = 4.094 Å), and is 7.3 Å thick, with its lowest 50% of atoms held and Al and Sc outermost. In rev-vdW-DF2 it had the lowest surface energy of 9 endings of 5 low-index faces that aren't polar, each in its smallest cell, at chemical potentials midway between those of the film's equilibria with its two neighbouring solids. In rev-vdW-DF2's tests of this slab with Cl, CO and an adatom, a finer k-mesh than the energies' moved an energy of adsorption by up to 0.03 eV (2.3%), a wider cell (where the site was the same) by 0.04 eV (2.8%), and more held layers by 0.11 eV (7.6%), where the percentages are of those energies' mean size.", "method": "Plane-wave PAW DFT. rev-vdW-DF2 made the structures and vibrations, from starts that learned potentials proposed, and r²SCAN+rVV10, optB88-vdW and RPBE are single points on those structures. optB88-vdW is close kin to rev-vdW-DF2, so their agreement shows little, and RPBE has no dispersion, so it binds large fragments too weakly. A star marks what is adsorbed. Each fragment is alone in its cell on a clean face, where a film that grows is crowded and rough. Energies are electronic, with no zero-point energy unless they say so. The slab is Al48Sc16, with its lowest 32 atoms held, in a cell of 1.16 nm² by 25 Å, with a dipole correction. Its k-mesh is 2×2 shifted for structures and 3×3 shifted for energies, which are extrapolated from a Gaussian smearing of 0.2 eV. Each energy had a search for lower electronic states. rev-vdW-DF2's also tested for a magnet, and the other methods have spin only where it found one. Free molecules and solids were relaxed in rev-vdW-DF2 too, in cells and meshes of their own, and each method has one cutoff for them and the slab. Atoms count as bonded within 1.22 times the sum of their covalent radii plus 0.1 Å, and hollows of different stacking aren't told apart. Wavenumbers are with the slab held still, so by the reduced mass the stretch of a bond to one of its atoms is too low, by up to about half where that atom is much the lighter.", "search": "The learned potential PET-MAD relaxed 112 starts, which were made by docking it at random sites. It then tried 96 changes to the lowest. Another learned potential relaxed 144 more starts. DFT relaxed 5 of the proposed structures.", "known_errors": ["Against 9 binding energies of H, O and small molecules on Ru, Rh and Ir, derived from measurements, the mean absolute error was 0.33 eV (29% of the mean size) in rev-vdW-DF2, 0.49 (43%) in r²SCAN+rVV10, 0.33 (29%) in optB88-vdW and 0.29 (25%) in RPBE. In rev-vdW-DF2, all of them were too strong. RPBE's error is mostly that of NH₃ and two alkanes, which it binds too weakly or not at all. In rev-vdW-DF2, 7 differences between them of over 0.2 eV (0.61 on average) were 25% off, and 100% had the right sign. So rev-vdW-DF2 missed our pass mark (0.2 eV and 25%, with differences under 50% off and 85% right in sign). Trends between faces are barely tested. No measured case had a halogen, a precursor or a large ligand, or was on Mo or a compound.", "A random 75 early fragments were searched again, about three times as hard and from another seed. In rev-vdW-DF2 that found a state over 0.1 eV lower (3% of a mean formation energy) in 6 of them, by at most 0.8 eV. The larger ones among them had had about 50 to 65 starts on PET-MAD, where later ones have 112."], "first_starts_that_became_something_else_on_PET-MAD": {"cyclo[CCCCHCH]*": 5, "cyclo[CCH(CC)CH]*": 3, "CHCCHCC*": 2, "cyclo[CCCH(CHC)]*": 1}, "formation_energy_eV": {"reaction": "5 CH4(g) → CCHCHCC* + 9 H2(g)", "rev-vdW-DF2": 6.88, "r²SCAN+rVV10": 7.68, "optB88-vdW": 6.69, "RPBE": 8.23, "range": "1.54 eV, 21% of their mean size (0.99 eV without RPBE)", "signs": "agree"}, "in_rev-vdW-DF2": {"bonded": "C to 2 Al and 1 Sc (×2); C to 1 Al", "bonds_to_the_slab_Å": {"C1–Al(s)": [2.0, 2.24], "C1–Sc(s)": [2.32], "C2–Al(s)": [2.53], "C7–Al(s)": [2.02, 2.06], "C7–Sc(s)": [2.17]}, "own_bonds_Å": {"C1–C2": 1.27, "C2–C3": 1.38, "C3–H4": 1.09, "C3–C5": 1.41, "C5–H6": 1.1, "C5–C7": 1.41}, "bader_charge_e": -2.91, "bader_charges_e": {"C1": -1.03, "C2": -0.4, "C3": 0.03, "H4": 0.05, "C5": 0.0, "H6": 0.03, "C7": -1.6}, "work_function_eV": {"clean": 4.43, "with_it": 4.22}, "d_band_centre_of_the_bonded_atoms_when_clean_eV": 1.95, "largest_move_of_a_slab_atom_Å": 0.17, "wavenumbers_cm-1": "64 186 239 275 299 308 341 387 505 540 666 748 892 1011 1104 1197 1350 1380 1857 2985 3085", "poses_and_their_eV_above_it_on_the_structures_mesh": [["C to 2 Al and 1 Sc (×2); C to 1 Al", 0.0], ["C to 2 Al and 1 Sc (×2); C to 1 Al", 0.03], ["C to 2 Al and 1 Sc (×2)", 0.05], ["C to 2 Al and 1 Sc (×2); C to 1 Al and 1 Sc", 0.14], ["C to 2 Al and 1 Sc (×2); C to 1 Sc", 0.31]], "structure_Å": "C1 0.00 0.00 1.30; C2 0.29 0.78 2.26; C3 0.60 1.84 3.09; H4 0.83 1.69 4.14; C5 0.67 3.12 2.50; H6 0.99 3.93 3.16; C7 0.41 3.40 1.15; Sc(s) 1.69 -0.75 -0.10; Al(s) -1.29 -0.83 0.02; Al(s) 0.22 1.75 -0.07; Sc(s) -1.13 4.25 -0.12; Al(s) 1.81 4.33 0.03"}, "run_times": ["a search for a fragment's poses with the learned potential PET-MAD (71 atoms): 752 s on 16 vCPUs (AMD EPYC).", "relaxations with a learned potential, and not DFT (71 atoms): 16 s on one shared H100.", "rev-vdW-DF2 relaxation of a slab, 6 runs (64 to 71 atoms): 17 to 141 s each on 16 vCPUs (AMD EPYC).", "rev-vdW-DF2 single point on a slab, with a search for lower electronic states, 4 runs (64 to 71 atoms): 14 to 219 s each on 16 vCPUs (AMD EPYC).", "r²SCAN+rVV10 single point on a slab, with a search for lower electronic states, 2 runs (64 to 71 atoms): 59 to 147 s each on 16 vCPUs (AMD EPYC, Intel Xeon).", "optB88-vdW single point on a slab, with a search for lower electronic states, 2 runs (64 to 71 atoms): 23 to 68 s each on 16 vCPUs (AMD EPYC).", "RPBE single point on a slab, with a search for lower electronic states, 2 runs (64 to 71 atoms): 12 to 38 s each on 16 vCPUs (AMD EPYC).", "rev-vdW-DF2 force constants of an adsorbate by finite differences in the DFT code, 2 runs (71 atoms): 251 to 298 s each on 16 vCPUs (AMD EPYC)."]}